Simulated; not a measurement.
{"formula": "Hf2TiCu", "space_group": "P4/mmm", "property": "orbital make-up of the electronic states", "method": {"name": "r²SCAN, with Löwdin's projections of the states", "program": "our DFT code", "known_error": "In our tests on 61 crystals, our DFT code and VASP agreed within 0.05 eV on a centre and 1 point on a share nine times in ten, but another choice of orbitals often changes a share by 10 to 60% of itself, and typically moves a centre by 0.1 eV, or by 0.3 for an early metal's d and 0.7 for a metal's p."}, "notes": ["Our DFT code projects the states on free atoms' orbitals, made orthogonal by Löwdin's method, and our own script averages over energy, so counts and shares are approximate.", "A shell's centre is the mean energy of the middle 80% of its filled states, over all its element's atoms, and its marks are the means around their 10% and 90% points. Its count includes its share of the bonds, so a formally empty shell has one too.", "Energies are from the Fermi level, and states are counted down to −12 eV, or −17 for Hf 5d and Ti 3d. A shell may have gaps between its marks, so its centre is a mean and needn't be a level. Weight in a distant band can pull a mark far out, and the centre too.", "Densities of states are of both spins, and are converged to about 5%, except beside narrow peaks and in dips. Those at the Fermi level are averaged over about 0.1 eV, so beside a steep edge they take in its tail.", "The rest of the states lies in shells that aren't named, such as most elements' outer s, or in no orbital, as between the atoms. Most metals' empty p shells aren't projected on, so their neighbours' counts and shares take in part of that weight.", "These states are calculated without spin–orbit coupling, which would split Hf 5d."], "structure": {"cell": {"a": 3.077, "c": 7.685}, "sites": [["Hf", "2g", 0, 0, 0.2672], ["Ti", "1c", 0.5, 0.5, 0], ["Cu", "1d", 0.5, 0.5, 0.5]], "relaxed_in": "r²SCAN", "starting_structure": "a calculated one from the Alexandria database"}, "values": {"filled_shells": {"Hf 5d": {"electrons_per_atom": 3.2, "centre_eV": -1.79, "lower_mark_eV": -4.2, "upper_mark_eV": -0.3}, "Ti 3d": {"electrons_per_atom": 2.8, "centre_eV": -1.19, "lower_mark_eV": -2.5, "upper_mark_eV": -0.3}, "Cu 3d": {"electrons_per_atom": 9.6, "centre_eV": -3.58, "lower_mark_eV": -4.2, "upper_mark_eV": -2.5}}, "states_at_the_fermi_level_per_eV_per_atom": 0.75, "mean_states_per_eV_per_atom_in_ranges_from_the_fermi_level": {"−1.5 to 0 eV": 1.03, "−0.3 to 0 eV": 0.81, "0 to 0.3 eV": 0.92, "0 to 1.5 eV": 1.01}, "shares_at_the_fermi_level_percent": {"Hf 5d": 55, "Ti 3d": 18, "Cu 3d": 3, "the rest": 24}, "states_at_the_fermi_level_per_eV_per_atom_of_its_element": {"Hf 5d": 0.82, "Ti 3d": 0.53, "Cu 3d": 0.078}}, "ground_state": {"method": "r²SCAN", "program": "our DFT code", "energy_above_hull_meV_per_atom": 58, "magnetic_order": "none"}, "notes_on_the_results": {"notes": ["Within 1.5 eV of the Fermi level the density of states, per eV and atom and averaged over about 0.1 eV, is highest (1.61) at −1.05 eV. It stays above half of that from −1.38 to −0.18 eV. Within 1.5 eV of the Fermi level it is lowest (0.71) at −0.05 eV."]}, "run_times": {"this_property": ["Our DFT code, r²SCAN single point with density of states (4 atoms, 720 k-points, 3,969-point k-mesh for the density of states): 17 s on 4 vCPUs (AMD EPYC)."]}}